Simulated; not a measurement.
{"formula": "Zn3Al", "space_group": "C2/m", "property": "electric field gradients and quadrupole couplings", "method": {"name": "r²SCAN", "program": "dft", "known_error": "In our tests on 74 crystals, 83 quadrupole couplings of various elements lay typically 10% from the measured ones, and within 25% four times in five, though small ones can be far off."}, "notes": ["The gradients are for atoms at rest. Vzz is the tensor's principal value of largest size. A coupling is the size of eQVzz/h, for the isotope's tabulated quadrupole moment Q (Stone, IAEA, INDC(NDS)-0833, 2021). A site's number counts its element's sites in the structure's order."], "caution": "Some of these results are doubtful; see the notes after them.", "structure": {"cell": {"a": 8.865, "b": 2.882, "c": 4.718, "beta": 98.77}, "sites": [["Zn", "2a", 0, 0, 0], ["Zn", "4i", 0.2497, 0, 0.7516], ["Al", "2d", 0, 0.5, 0.5]], "relaxed_in": "r²SCAN", "starting_structure": "a calculated one from the Alexandria database"}, "values": {"sites": {"Zn1": {"Vzz_1e21_V_per_m2": -1.93, "asymmetry": 0.91, "isotope": "67Zn", "quadrupole_coupling_size_MHz": 5.7, "highest_NQR_line_MHz": 1.53}, "Zn2": {"Vzz_1e21_V_per_m2": -2.12, "asymmetry": 0.76, "isotope": "67Zn", "quadrupole_coupling_size_MHz": 6.26, "highest_NQR_line_MHz": 1.72}, "Al": {"Vzz_1e21_V_per_m2": -0.81, "asymmetry": 0.0, "Vzz_axis": "towards a neighbouring Zn", "isotope": "27Al", "quadrupole_coupling_size_MHz": 2.88, "highest_NQR_line_MHz": 0.864}}}, "ground_state": {"method": "r²SCAN", "program": "dft", "energy_above_hull_meV_per_atom": 36, "magnetic_order": "none"}, "notes_on_the_results": {"notes": ["By Löwdin's projections, Al's p orbital along the axis of Vzz holds 1.15 electrons, and the two across it 0.99 each on average. These counts move charge from anions to cations, so they compare only between sites with like neighbours, and to about 0.03 electron. In our tests an imbalance of under 0.2 electron followed the gradient poorly.", "At Zn1 and Zn2, a coarser mesh of k-points may change the gradient by up to a quarter, or by 0.04 × 10²¹ V/m² where it is small.", "Where the asymmetry is near 1, Vzz's sign and axis say little."]}, "run_times": {"this_property": ["r²SCAN single point with electric field gradients, 2 runs (4 atoms): 18 s (7,644 k-points) and 33 s (18,000 k-points) on 16 vCPUs (AMD EPYC).", "r²SCAN single point (4 atoms, 3,960 k-points): 11 s on 16 vCPUs (AMD EPYC).", "Together these used 17 vCPU-minutes."]}}